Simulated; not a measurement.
{"formula": "SiS2", "space_group": "I-42d", "property": "point defect", "of": {"defect": "Al on Si's site"}, "method": {"name": "DD-RSH-CAM supercell at one k-point, with the atoms held where r²SCAN left them after a search in PBEsol, and corrected for its size", "program": "VASP 6.6.1, with our DFT code for the band gap and the permittivities, and pydefect 0.10.1 for the correction", "known_error": "Four deep acceptors' levels were 0.4 to 1.2 eV deeper than measured."}, "notes": ["Charges from +3 to −1 were calculated, in a supercell of 48 atoms whose images lie 11.1 Å apart. There, at one mean-value k-point, away from Γ, VASP relaxed 18 defect structures with PBEsol, and then, with r²SCAN, the best at each charge that the defect held. A relaxation stops, often at its first step in the second functional, once it is predicted to gain under 4 meV more in the first or 8 meV in the second, and that gain is counted. One that runs out of steps may have up to 50 meV left. The size correction (after Kumagai and Oba) uses a static permittivity of 6.7 to 7.7 by axis.", "This Al has no valence electron left to give once the defect's charge is −1, so at +1 the further holes are on the host's atoms, some of which may have formed a new bond. Only the nearest neighbours are listed, so longer bonds may be left out.", "The remaining notes are on the crystal's structure and ground state.", "The measured crystal that matches it was made under high pressure, and may be only metastable at normal pressure.", "A real form can lie above another if it is made at high pressure or temperature. DFT can also misrank two forms, as r²SCAN puts rutile above anatase, and hcp Co above bcc.", "The gap in r²SCAN is typically 20 to 30% too narrow, by our tests."], "caution": "Some of these results are doubtful; see the notes after them.", "values": {"host_band_gap_eV": 4.9, "stable_charges": [2, 1, 0, -1], "further_charges_may_be_stable": true, "transition_levels": [{"charges": "+2/+1", "above_valence_band_eV": 0.31, "below_conduction_band_eV": 4.6}, {"charges": "+1/0", "above_valence_band_eV": 0.74, "below_conduction_band_eV": 4.17}, {"charges": "0/-1", "above_valence_band_eV": 0.95, "below_conduction_band_eV": 3.96}]}, "structure": {"cell": {"a": 5.553, "c": 8.7}, "sites": [["Si", "4a", 0, 0, 0], ["S", "8d", 0.2177, 0.25, 0.125]], "relaxed_in": "r²SCAN", "starting_structure": "a measured one from the Crystallography Open Database"}, "ground_state": {"method": "r²SCAN", "program": "our DFT code", "energy_above_hull_meV_per_atom": 22, "magnetic_order": "none"}, "notes_on_the_results": {"notes": ["VASP then ran DD-RSH-CAM on five of the defect's structures and on the perfect cell, with the atoms held. Those are the states that were stable in r²SCAN or might become so, and the hybrid hasn't tested any other charge. The valence-band top is the perfect cell's highest level, moved by r²SCAN's step from its k-point to the true top, and the gap of 4.9 eV is DD-RSH-CAM's by our DFT code. DD-RSH-CAM's share of exact exchange falls from 100% at short range to 21% at long range, which is the inverse of the crystal's electronic permittivity, and is half way between at 0.4 Å.", "As the Fermi level rises through the gap, the defect's charge goes from +2 to +1, then 0, then −1. (+2/+1) lies 0.31 eV above the valence-band top and 4.60 eV below the conduction-band bottom. (+1/0) lies 0.74 eV above the valence-band top and 4.17 eV below the conduction-band bottom. (0/−1) lies 0.95 eV above the valence-band top and 3.96 eV below the conduction-band bottom.", "Counting from the valence-band top, the study from r²SCAN's energies, in HSE06's gap of 4.2 eV, has (0/−1) at 0.94 eV. That puts (0/−1) 3.26 eV below HSE06's conduction-band bottom. That study's energy at a charge of 0 isn't plain r²SCAN's, whose self-interaction tends to spread a carrier. The trapped hole's energy is taken from its orbital, as calculated in the same structure without that carrier.", "At a charge of −1, it has 4 S at 2.24 Å, where Si had 4 S at 2.14 Å. At a charge of 0, with one unpaired electron and 67% of the atoms' spin on one S, it has 4 S at 2.21 to 2.33 Å, where Si had 4 S at 2.14 Å. At a charge of +1, it has 4 S at 2.18 to 2.47 Å, where Si had 4 S at 2.14 Å, and lies 0.3 Å off the site, and one S atom has moved 1.2 Å off its site. At a charge of +2, with one unpaired electron and 78% of the atoms' spin on two S, it has 4 S at 2.17 to 2.47 Å, where Si had 4 S at 2.14 Å, and lies 0.5 Å off the site, and one S atom has moved 1.4 Å off its site.", "With self-interaction taken out, the study in r²SCAN traps a hole 0.94 eV from the valence-band top, at a charge of 0. Methods can differ by half an eV or more on such a carrier, even on one structure.", "No starting structure put a second hole into the first one's distortion, so a state with two may lie lower than any here, which would deepen its level or add one.", "The charge 0 is stable by only 0.10 eV, which is within this method's error, so it may not be stable at all.", "The remaining notes are on the crystal's structure and ground state.", "The crystal lies 22 meV per atom above another structure of this formula, one built by analogy with a form of GeS₂, in space group P2_1/c, whose strongest bonds, judged by their lengths, form layers."]}, "run_times": {"this_property": ["Our DFT code, r²SCAN DFPT permittivity and Born charges with their ground state (6 atoms, 75 k-points, further k-points of its own for the field's response): 9 s on 4 vCPUs (AMD EPYC).", "Our DFT code, RPA@r²SCAN dielectric matrix at one q-point with its ground state (6 atoms, 4 k-points, 1,204 empty bands, 150 eV screening cutoff): 11 s on 16 vCPUs (AMD EPYC).", "Our DFT code, DD-RSH-CAM single point (6 atoms, 75 k-points): 11 s on 16 vCPUs (AMD EPYC).", "Our DFT code, DD-RSH-CAM's screened stand-in single point with band energies (6 atoms, 75 k-points, bands at 2 k-points): 20 s on 16 vCPUs (AMD EPYC).", "Our DFT code, r²SCAN single point (6 atoms, 75 k-points): 5 s on 4 vCPUs (AMD EPYC).", "Our DFT code, HSE06 single point with band energies (6 atoms, 75 k-points, bands at 2 k-points): 17 s on 16 vCPUs (AMD EPYC).", "Our DFT code, r²SCAN single point with band energies (6 atoms, 128 k-points, bands at 4 k-points): 5 s on 4 vCPUs (AMD EPYC).", "Our DFT code, r²SCAN DFPT Γ-point phonons, permittivity and Born charges with their ground state (6 atoms, 75 k-points, further k-points of its own for the field's response): 19 s on 4 vCPUs (AMD EPYC).", "pydefect, finite-size charge corrections, 29 runs: 2 to 5 s each on 4 vCPUs, summing to 72 s.", "Its runs, timed or not, include those on the perfect crystal, and the semilocal search for the defect's structures."]}}